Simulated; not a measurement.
{"formula": "BaSr2F6", "space_group": "I4/mmm", "property": "band gap", "method": {"name": "HSE06, without phonons or spin–orbit coupling, but for the values that name the coupling", "program": "dft"}, "notes": ["HSE06's band edges were sought on its k-mesh, at points where the ground state's bands lie at or near their edges, and where its own levels pointed to a narrower gap. So a place that symmetry doesn't fix is usually taken from those bands, and is only rough.", "Coordinates of k are in the reciprocal axes of the conventional cell."], "values": {"band_gap_eV": 8.66, "gap_type": "indirect", "valence_top_at": "near k = (0.28, 0.28, 0)", "conduction_bottom_at": "Γ", "least_direct_gap_eV": 8.8, "least_direct_gap_at": "Γ", "band_gap_with_spin_orbit_eV": 8.65}, "structure": {"cell": {"a": 4.177, "c": 17.895}, "sites": [["Ba", "2a", 0, 0, 0], ["Sr", "4e", 0, 0, 0.3295], ["F", "4d", 0, 0.5, 0.25], ["F", "8g", 0, 0.5, 0.0904]], "relaxed_in": "r²SCAN", "starting_structure": "a calculated one from the Alexandria database"}, "ground_state": {"method": "r²SCAN", "program": "dft", "energy_above_hull_meV_per_atom": 14, "band_gap_eV": 7.26, "magnetic_order": "none"}, "notes_on_the_results": {"notes": ["The gap with spin–orbit coupling is HSE06's, less the 0.01 eV that the coupling takes from the gap in r²SCAN on this structure."], "on_the_method": {"known_error": "In our tests on 19 halides to which it gave over 6 eV, HSE06 was 2 eV narrower than the measured gap on average."}}, "run_times": {"this_property": ["HSE06 single point with band energies (9 atoms, 75 k-points, bands at 6 k-points): 19 s on 16 vCPUs (AMD EPYC).", "r²SCAN+SOC single point with band energies (9 atoms, 64 k-points, with a search for the band edges over many further k-points): 13 s on 16 vCPUs (AMD EPYC).", "Together these used 8.5 vCPU-minutes.", "Of these, the runs added for a study of the band edges with spin–orbit coupling (methods run: r²SCAN+SOC) used 3.5 vCPU-minutes.", "A calculation may also rest on runs that weren't added for it."]}}